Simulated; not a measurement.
{"material": "amorphous Mo₅₁W₄₉", "nominal_atomic_percent": {"Mo": 51.0, "W": 49.0}, "how_its_cells_were_made": "The learned potential PET-MAD-S 1.6 cooled 6 melts of about 100 atoms (starting temperature 2600 to 3000 K) at 21 to 210 K/ps, with its pressure corrected to DFT's, to 45% of their starting temperature, and then to 300 K in a few ps. VASP, in r²SCAN at one k-point, without spin, then relaxed each glass's atoms and volume at 0 K. So fast a quench leaves more disorder than a real glass has, and the composition may really crystallise or unmix.", "remarks": ["Some of these results are doubtful; see the notes after them."], "cells": 5, "density": {"method": "The volume that VASP's r²SCAN gave after the learned potential's quench.", "known_error": "Against 31 measured amorphous metals it was 3% high on average, and its root-mean-square error in a change was 9%.", "g_per_cm3": 14.2}, "resistivity": {"method": "Calculated by the Kubo–Greenwood formula, in r²SCAN without spin, by our plane-wave PAW DFT code, at 500 eV on a shifted 3×3×3 mesh. The formula's delta function is broadened to a half-width of 0.1 eV at 1/e of its height. The cells' conductivities are averaged over the axes and then over the cells. The structure is VASP's relaxed one, with no thermal motion, so the temperature enters only by the Fermi function. Spin–orbit coupling, localisation beyond the cell, and a real sample's impurities, voids and surfaces are left out.", "known_error": "It narrowly missed our bar on 93 measured amorphous metals with under 40% of Mn, Fe and Co. It was about 10% low on average, and the root-mean-square error of the logarithm was 26% (32% among films), against 53% for one constant. By a split made afterwards, the 71 that are based on transition metals give 21% against 28%, with 83% of clearly different pairs in the right order, where our bar is 85%. All ten that measure over 300 µΩ cm came out at 0.4 to 0.7 of that. Only one of the 93 held nitrogen, and none was a boride or phosphide of an early transition metal.", "numerical_tests": "In tests on other cells, a 4×4×4 mesh moved seven resistivities by −2 to +7%. In PBEsol, 200 atoms moved three glasses' by about 1%, and raised a better conductor's by 19%. Our own sum on VASP's matrix elements agreed within 3% in three cells, in r²SCAN and PBEsol.", "cautions": ["Some of these results are doubtful; see the notes after them."], "at_300_k_microohm_cm": 115.0, "its_standard_error_over_the_cells": 4.0, "by_cell_microohm_cm": {"1": 128.0, "2": 110.0, "3": 120.0, "4": 114.0, "5": 106.0}, "at_other_broadenings_microohm_cm": {"0.05 eV": 117.0, "0.2 eV": 113.0, "0.4 eV": 110.0}, "notes_on_the_results": {"cautions": ["In cells 2, 4 and 5, Bragg reflections are stronger than in most of our glasses, and such partial order can lower the resistivity.", "In cell 1, the program found no broadening at which the conductivity is level at 300 K.", "Among the checked alloys that were calculated at 100 to 200 µΩ cm, one constant did as well as this method (22%), so a small difference from another such alloy may not be real."]}}, "thermal_conductivity": {"method": "The electrons' part is from the same Kubo–Greenwood sums, in r²SCAN without spin, by our plane-wave PAW DFT code. The vibrations' part is by the harmonic theory of Allen and Feldman, in r²SCAN without spin, by our plane-wave PAW DFT code. That relaxed the atoms of cells 1 and 2 again, and found the force constants by perturbation theory, at 500 eV and Γ with the levels smeared by 0.2 eV. They were interpolated to 4×4×4 wavevectors, and the theory's delta function was given a standard deviation of 0.49 to 0.51 meV. The structure is frozen at every temperature. Anharmonicity and the long free paths of sound waves are left out.", "known_error": "It failed our check on 17 totals from laboratories, with a root-mean-square error of the logarithm of 44%, against 42% for a guess from one resistivity for all. Without one paper's three Fe–Sn films, whose values are indirect, those are 27 and 39%. By a split made afterwards, the seven non-magnetic ones, all bulk glasses of Zr or Pd, give 9 and 15%, but are too few to judge by. The electrons' part has the resistivity's error. In five non-magnetic glasses the vibrations' part was 0.4 to 0.8 of what the measured total leaves after the Wiedemann–Franz law. Only room temperature was compared.", "cautions": ["Some of these results are doubtful; see the notes after them."], "total_at_300_k_w_per_m_k": 7.02, "electrons_part_at_300_k_w_per_m_k": 6.38, "their_lorenz_number_v2_per_k2": 2.45e-08, "vibrations_part_at_300_k_w_per_m_k": 0.64, "total_by_temperature_w_per_m_k": {"100 K": 2.63, "150 K": 3.77, "200 K": 4.86, "250 K": 5.94, "300 K": 7.02, "400 K": 9.2, "500 K": 11.4, "600 K": 13.7}, "notes_on_the_results": {"cautions": ["In cell 1, some interpolated modes away from Γ are imaginary, and are left out."]}}, "thermopower": {"method": "The same Kubo–Greenwood sums, in r²SCAN without spin, by our plane-wave PAW DFT code.", "known_error": "It isn't converged in the mesh or the broadening, and halving or doubling that flipped its sign in about a third of 270 alloys. In three papers' nine glasses, eight of them based on Ca or Ga, its sign was right, and its root-mean-square error was 4 µV/K, against 6 for guessing zero. It didn't follow their changes with composition.", "at_300_k_microvolt_per_k": 2.3, "its_standard_error_over_the_cells": 1.0, "at_other_broadenings_microvolt_per_k": {"0.05 eV": 3.6, "0.2 eV": 1.4}}, "density_of_states": {"method": "Our sums over the same levels, in r²SCAN without spin, by our plane-wave PAW DFT code, each broadened by exp(−x²/s²) with s = 0.15 eV, and counting both spins.", "known_error": "It wasn't checked against measurements. A measured Sommerfeld coefficient is larger than the bare one, by the electrons' coupling to vibrations and spins.", "at_the_fermi_level_per_ev_and_atom": 0.77, "bare_sommerfeld_coefficient_mj_per_k2_and_mole_of_atoms": 1.8, "by_depth_below_the_fermi_level_per_ev_and_atom": {"0.5 eV": 0.88, "1 eV": 0.96, "1.5 eV": 1.07, "2 eV": 1.18, "2.5 eV": 1.33, "3 eV": 1.37, "3.5 eV": 1.08, "4 eV": 0.8, "4.5 eV": 0.96, "5 eV": 0.88, "5.5 eV": 0.52, "6 eV": 0.19, "6.5 eV": 0.15, "7 eV": 0.09, "7.5 eV": 0.07, "8 eV": 0.05}}, "thermodynamics": {"method": "Our harmonic sums over the modes of cells 1 and 2, in r²SCAN without spin, by our plane-wave PAW DFT code, at constant volume and with no part for electrons or spins.", "known_error": "They weren't checked against measurements. They leave out anharmonicity, expansion, the glass transition and the configurational entropy.", "heat_capacity_j_per_g_k": {"100 K": 0.121, "150 K": 0.148, "200 K": 0.161, "250 K": 0.167, "300 K": 0.171, "400 K": 0.174, "500 K": 0.176, "600 K": 0.177}, "vibrational_entropy_at_300_k_j_per_k_and_mole_of_atoms": 35.6, "zero_point_energy_mev_per_atom": 28.4}, "notes_on_the_results": {"remarks": ["4 of the 6 melts showed Bragg peaks at first, and ended amorphous only when cooled again, faster.", "1 of the 6 melts ended with crystallites or stacked layers, and is left out."]}, "run_times": ["r²SCAN ground state and Kubo–Greenwood sums in our DFT code, 5 runs (100 atoms): 288 to 331 s each on 16 vCPUs (AMD EPYC).", "r²SCAN relaxation, perturbation theory and Allen–Feldman sums in our DFT code, 2 runs (100 atoms): 940 to 1,005 s each on 16 vCPUs (AMD EPYC)."]}